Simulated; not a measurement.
{"material": "amorphous SiO₂/largely crystalline HfO₂ with an oxide layer of 50% Gd and 50% Zr", "family": "dipole layers between amorphous silica and largely crystalline hafnia", "design": {"dopant": "Gd", "codopant": "Zr", "share": 50}, "added_cations_1e14_per_cm2": {"Gd": 3.63, "Zr": 3.63}, "method": "Learned potentials made this structure. NEP89 quenched the two films, and PET-MAD relaxed them, and then, with every mass set to 25 u, melted the middle of the stack at 5000 K, held it at 3200 K for 4.5 ps, cooled it to 1400 K in 9 ps and then to 100 K, and relaxed it. r²SCAN in VASP at 420 eV (PAW, Γ point, dipole correction) then relaxed it for up to 12 steps, towards 0.12 eV/Å. Atoms tagged 0 stayed where the potentials put them, and those tagged 2 moved as one body. A threshold shift is the vacuum step of a blank, which is the same stack with a layer of HfO₂, less this stack's. The learned potential is poor for open 4f shells, so it melted Y in place of Gd, and only the DFT relaxation tells the two apart. There Gd is trivalent, with its 4f electrons held in the core, so their levels are left out of the gap. Our DFT code has no PAW file of Eu, Gd or Yb with 4f in the core, so VASP calculated these cells. The undoped ones are our DFT code's.", "check_against_measurements": "This method missed its check: for six elements, differences between mean shifts were 0.32 V off, where 0.25 was allowed and predicting no change gives 0.44. That supports a large change's direction, and not its size. The other quantities are unchecked. Measured with Gd alone, in other stacks: about −0.35 V from a cap of unknown dose, though +0.11 V without the gate's silicon overlayer (Caraveo-Frescas et al., Applied Physics Letters, 2012). No measured shift was compared for Zr.", "limits": "There is no silicon channel, gate metal or fixed charge, and the layer was put at the interface by hand. The potentials have no explicit long-range electrostatics. PET-MAD's energies favour large dipoles more than r²SCAN's do, so it probably exaggerates differences between layers. The slab's free faces can set its gap. The melt's height is fixed by an assumed volume for each oxide, which the added thickness mostly repeats.", "note": "This is one small glass. Its step scatters from glass to glass by 0.6 to 1.2 V, depending on the layer, so only the mean of many is a prediction. A state's shares are of its weight inside VASP's PAW spheres, and another division would give other shares.", "zero_of_the_shifts": "The blank only adds HfO₂ to HfO₂, which should shift nothing, yet its vacuum step lies 0.26 ± 0.05 V from that of the stack with no layer, for an unknown cause. So the zero of these shifts is unsure by about that much, and those from the blank were mostly more negative than the measured ones. This layer's mean shift is negative from the blank and positive from the stack with no layer, so the calculation doesn't show which way it moves a threshold.", "threshold_shift_of_all_cells_V": {"mean": -0.202, "standard_error": 0.063, "cells": 128, "mean_from_the_stack_with_no_layer": 0.063}, "r2SCAN": {"vacuum_step_hafnia_less_silica_eV": -0.788, "slab_gap_eV": 4.282, "highest_filled_state_shares": {"Si": 0.0, "O": 0.93, "Hf": 0.04, "Gd": 0.03, "Zr": 0.0}, "lowest_empty_state_shares": {"Si": 0.0, "O": 0.15, "Hf": 0.84, "Gd": 0.0, "Zr": 0.01}, "threshold_shift_V": -0.584, "largest_force_left_eV_per_angstrom": 0.177, "dopants": {"Gd": {"effective_coordination_number": 5.27, "oxygen_bond_angstrom": 2.279, "share_of_its_oxygens_on_Si": 0.32, "share_of_its_oxygens_on_Hf": 0.42}, "Zr": {"effective_coordination_number": 5.28, "oxygen_bond_angstrom": 2.087, "share_of_its_oxygens_on_Si": 0.44, "share_of_its_oxygens_on_Hf": 0.39}}, "Si_O_Si_bridges": 41, "oxygens_on_one_Si": 14, "O_O_bonds": 0}, "structure_from_the_learned_potentials": {"cell_angstrom": [10.5, 10.5, 29.0], "elements": "Si Si Si O Si O Si O O O O Si Si Si Si O O Si O Si Si O O Si O Si O O Si O O Si O Si O Si Si O Si Si Si O O O O O O O O Si O O O O Si O O O O O O O O O O O O O O O O O O Hf Hf O O O O O O O O O Hf O O O O O O O O Hf O O O Hf O Hf O O Hf O Hf Hf Hf O O O Hf O O Hf Hf O O Hf O O Hf Hf O O O Hf Hf O O Hf Hf O Hf O O O O Hf Hf O O Hf O O O O O O Gd Zr Gd O Gd O Zr Zr O O O O O O Zr O Gd O", "tags": "1011110001110111010111011010011010000100011100000101010010010000010101112111121121112221222121112212112211222222221122221121211112112121121212211111111111111111111111", "positions_angstrom": [[2.497, 7.016, 11.479], [4.583, 10.281, 6.142], [5.364, 6.321, 11.029], [8.951, 2.236, 12.06], [9.496, 9.909, 10.7], [8.345, 3.976, 10.102], [7.96, 3.932, 8.528], [3.571, 0.845, 5.384], [2.392, 4.998, 7.646], [8.074, 6.54, 16.033], [5.714, 6.977, 9.614], [8.201, 7.478, 11.73], [2.43, 1.911, 5.901], [3.683, 0.857, 11.429], [5.074, 3.108, 10.493], [3.117, 0.632, 9.899], [4.439, 0.126, 7.745], [9.696, 6.756, 16.259], [9.932, 1.533, 7.4], [7.909, 3.343, 11.553], [2.88, 4.904, 17.025], [4.124, 6.936, 11.949], [4.771, 2.489, 8.923], [1.363, 9.892, 12.637], [5.128, 4.742, 10.726], [3.667, 1.329, 8.547], [2.867, 6.766, 9.883], [2.744, 3.464, 5.473], [8.448, 7.494, 6.699], [3.086, 6.393, 17.542], [5.023, 0.088, 11.843], [3.612, 7.319, 6.429], [1.523, 5.937, 12.084], [7.721, 10.218, 5.961], [0.664, 5.128, 5.78], [2.115, 6.365, 8.478], [6.062, 6.389, 8.168], [0.013, 0.009, 11.832], [2.249, 4.91, 6.021], [8.604, 1.15, 8.254], [9.87, 1.815, 5.797], [0.691, 10.14, 14.097], [10.441, 8.762, 10.032], [6.603, 6.998, 11.927], [9.361, 3.34, 5.459], [0.924, 1.578, 5.332], [7.606, 2.42, 8.069], [9.434, 7.773, 7.977], [8.337, 8.736, 5.659], [9.957, 7.344, 9.396], [4.711, 6.505, 7.307], [3.929, 2.491, 11.45], [7.852, 10.403, 7.573], [2.456, 0.554, 12.437], [9.651, 4.77, 6.203], [9.295, 4.494, 7.775], [0.607, 6.274, 9.093], [6.132, 10.405, 5.615], [3.072, 6.178, 5.373], [8.788, 6.765, 10.364], [4.128, 8.732, 5.843], [7.008, 7.414, 7.393], [8.808, 6.131, 5.869], [6.715, 4.896, 8.157], [2.352, 7.602, 7.439], [8.216, 1.057, 14.465], [8.712, 0.802, 5.217], [1.996, 8.499, 12.063], [2.51, 1.845, 7.528], [9.014, 0.612, 9.732], [7.879, 4.504, 12.699], [9.75, 8.382, 15.988], [8.639, 1.562, 23.709], [6.875, 7.142, 19.761], [8.834, 3.403, 19.592], [10.008, 8.483, 20.177], [5.653, 6.145, 14.557], [8.609, 3.313, 21.755], [3.938, 3.805, 17.881], [5.887, 2.837, 14.299], [0.955, 8.548, 23.783], [5.066, 8.203, 20.144], [5.617, 1.463, 16.83], [5.637, 6.437, 18.385], [4.764, 5.05, 22.239], [8.643, 8.554, 23.719], [8.606, 10.301, 21.763], [6.274, 4.117, 16.566], [5.884, 3.304, 21.943], [3.394, 1.555, 23.721], [8.612, 6.812, 21.754], [4.616, 1.978, 20.04], [0.639, 6.807, 21.954], [3.697, 6.791, 19.443], [10.02, 5.022, 20.157], [2.14, 8.128, 19.626], [3.395, 8.545, 23.709], [7.353, 6.803, 23.336], [10.305, 6.568, 17.753], [10.019, 5.058, 22.24], [4.61, 4.93, 20.137], [3.689, 10.464, 18.484], [7.348, 3.308, 23.335], [3.36, 6.784, 21.761], [5.928, 4.396, 18.564], [5.606, 0.796, 18.766], [10.019, 8.553, 22.252], [3.354, 10.307, 21.764], [3.355, 3.295, 21.756], [3.393, 5.041, 23.715], [10.02, 1.556, 22.247], [0.953, 1.556, 23.778], [0.95, 5.056, 23.773], [7.351, 10.305, 23.343], [7.505, 8.763, 16.503], [2.123, 5.357, 19.812], [0.632, 3.306, 21.957], [2.104, 10.302, 23.353], [6.204, 8.551, 23.767], [0.633, 10.303, 21.969], [3.939, 10.275, 16.303], [2.915, 3.39, 19.756], [6.198, 5.054, 23.765], [7.016, 9.062, 14.558], [8.64, 5.062, 23.706], [0.53, 6.706, 19.551], [8.996, 10.122, 19.359], [3.295, 4.554, 15.519], [8.717, 3.747, 15.304], [2.103, 6.798, 23.346], [2.128, 10.288, 19.639], [7.073, 10.434, 19.601], [4.763, 1.555, 22.245], [7.034, 2.634, 18.783], [6.201, 1.561, 23.768], [1.87, 1.761, 19.841], [0.518, 10.24, 18.41], [4.771, 8.549, 22.243], [4.549, 2.982, 15.761], [5.879, 10.305, 21.959], [7.454, 5.136, 19.642], [2.103, 3.302, 23.344], [5.885, 6.8, 21.944], [2.194, 9.368, 16.354], [8.241, 9.116, 11.41], [9.528, 1.524, 20.076], [4.538, 9.887, 14.473], [7.953, 8.181, 18.545], [7.907, 2.062, 16.529], [0.15, 3.592, 16.038], [6.22, 0.657, 13.608], [8.569, 10.427, 17.24], [5.334, 8.006, 13.729], [9.058, 7.05, 12.98], [0.384, 10.049, 16.34], [9.959, 1.482, 13.674], [0.051, 5.73, 15.306], [1.51, 4.154, 17.435], [5.724, 9.408, 17.094], [6.486, 2.604, 11.154], [0.42, 3.254, 13.94], [3.233, 1.555, 15.737], [7.062, 4.859, 14.763], [10.448, 1.525, 15.836], [10.286, 5.26, 13.14], [9.446, 3.25, 17.711]]}, "structure_after_r2SCAN": {"cell_angstrom": [10.5, 10.5, 29.0], "elements": "Si Si Si O Si O Si O O O O Si Si Si Si O O Si O Si Si O O Si O Si O O Si O O Si O Si O Si Si O Si Si Si O O O O O O O O Si O O O O Si O O O O O O O O O O O O O O O O O O Hf Hf O O O O O O O O O Hf O O O O O O O O Hf O O O Hf O Hf O O Hf O Hf Hf Hf O O O Hf O O Hf Hf O O Hf O O Hf Hf O O O Hf Hf O O Hf Hf O Hf O O O O Hf Hf O O Hf O O O O O O Gd Zr Gd O Gd O Zr Zr O O O O O O Zr O Gd O", "tags": "1011110001110111010111011010011010000100011100000101010010010000010101112111121121112221222121112212112211222222221122221121211112112121121212211111111111111111111111", "positions_angstrom": [[2.566, 6.844, 11.445], [4.583, 10.281, 6.142], [5.465, 6.202, 11.04], [9.181, 2.365, 12.029], [9.5, 9.856, 10.705], [8.357, 3.968, 10.096], [7.96, 3.932, 8.528], [3.571, 0.845, 5.384], [2.392, 4.998, 7.646], [8.225, 6.026, 15.902], [5.747, 6.92, 9.644], [8.28, 7.354, 11.785], [2.43, 1.911, 5.901], [3.715, 0.762, 11.371], [5.146, 2.996, 10.502], [3.057, 0.644, 9.868], [4.439, 0.126, 7.745], [9.845, 6.295, 16.125], [9.932, 1.533, 7.4], [7.934, 3.244, 11.511], [3.03, 4.399, 16.868], [4.184, 6.752, 11.94], [4.771, 2.489, 8.923], [1.432, 9.717, 12.545], [5.261, 4.623, 10.74], [3.667, 1.329, 8.547], [2.931, 6.668, 9.85], [2.744, 3.464, 5.473], [8.448, 7.494, 6.699], [3.219, 5.901, 17.356], [5.052, -0.053, 11.616], [3.612, 7.319, 6.429], [1.64, 5.711, 12.029], [7.721, 10.218, 5.961], [0.664, 5.128, 5.78], [2.115, 6.365, 8.478], [6.062, 6.389, 8.168], [0.087, -0.047, 11.778], [2.249, 4.91, 6.021], [8.604, 1.15, 8.254], [9.87, 1.815, 5.797], [0.747, 9.847, 13.995], [10.435, 8.726, 10.019], [6.669, 6.871, 11.982], [9.361, 3.34, 5.459], [0.924, 1.578, 5.332], [7.606, 2.42, 8.069], [9.434, 7.773, 7.977], [8.337, 8.736, 5.659], [9.941, 7.315, 9.39], [4.711, 6.505, 7.307], [4.006, 2.39, 11.473], [7.852, 10.403, 7.573], [2.532, 0.377, 12.402], [9.651, 4.77, 6.203], [9.295, 4.494, 7.775], [0.616, 6.271, 9.107], [6.132, 10.405, 5.615], [3.072, 6.178, 5.373], [8.735, 6.756, 10.308], [4.128, 8.732, 5.843], [7.008, 7.414, 7.393], [8.808, 6.131, 5.869], [6.715, 4.896, 8.157], [2.352, 7.602, 7.439], [8.343, 0.543, 14.239], [8.712, 0.802, 5.217], [2.023, 8.323, 11.954], [2.51, 1.845, 7.528], [8.977, 0.561, 9.745], [7.731, 4.356, 12.671], [9.878, 7.903, 15.841], [8.767, 1.013, 23.5], [6.998, 6.553, 19.575], [8.964, 2.877, 19.406], [10.143, 7.949, 19.987], [5.666, 5.54, 14.664], [8.736, 2.764, 21.545], [4.095, 3.321, 17.702], [6.011, 2.25, 14.184], [1.082, 7.999, 23.573], [5.216, 7.646, 19.949], [5.676, 0.95, 16.708], [5.774, 5.816, 18.229], [4.891, 4.502, 22.03], [8.77, 8.006, 23.509], [8.734, 9.753, 21.553], [6.473, 3.519, 16.467], [6.011, 2.755, 21.733], [3.521, 1.006, 23.512], [8.739, 6.264, 21.544], [4.769, 1.529, 19.775], [0.766, 6.258, 21.744], [3.838, 6.25, 19.256], [10.161, 4.486, 19.965], [2.283, 7.593, 19.452], [3.522, 7.997, 23.5], [7.48, 6.255, 23.126], [10.45, 6.067, 17.605], [10.147, 4.51, 22.031], [4.721, 4.384, 19.968], [3.813, 9.921, 18.352], [7.475, 2.759, 23.126], [3.487, 6.235, 21.552], [6.054, 3.756, 18.468], [5.731, 0.235, 18.592], [10.147, 8.005, 22.043], [3.481, 9.758, 21.555], [3.482, 2.746, 21.546], [3.52, 4.493, 23.506], [10.147, 1.007, 22.038], [1.08, 1.008, 23.568], [1.077, 4.508, 23.564], [7.478, 9.757, 23.134], [7.632, 8.276, 16.394], [2.27, 4.846, 19.629], [0.759, 2.757, 21.747], [2.231, 9.753, 23.143], [6.331, 8.003, 23.557], [0.76, 9.755, 21.76], [4.007, 9.862, 16.179], [3.031, 2.86, 19.551], [6.326, 4.506, 23.555], [7.115, 8.483, 14.456], [8.767, 4.514, 23.496], [0.679, 6.175, 19.399], [9.133, 9.594, 19.197], [3.393, 4.03, 15.355], [8.898, 3.144, 14.93], [2.23, 6.249, 23.136], [2.225, 9.735, 19.465], [7.215, 9.871, 19.394], [4.89, 1.007, 22.036], [7.206, 2.044, 18.633], [6.328, 1.012, 23.559], [2.031, 1.212, 19.663], [0.628, 9.72, 18.242], [4.898, 8.001, 22.033], [4.683, 2.488, 15.609], [6.006, 9.756, 21.749], [7.575, 4.544, 19.501], [2.231, 2.753, 23.134], [6.012, 6.252, 21.735], [2.287, 8.92, 16.16], [8.308, 9.035, 11.523], [9.667, 0.993, 19.871], [4.623, 9.496, 14.35], [8.067, 7.606, 18.362], [8.019, 1.572, 16.332], [0.32, 3.178, 15.926], [6.331, 0.115, 13.402], [8.691, 9.915, 17.072], [5.295, 7.444, 13.924], [9.253, 6.766, 12.873], [0.468, 9.617, 16.162], [10.032, 1.283, 13.602], [0.171, 5.266, 15.165], [1.685, 3.625, 17.354], [5.825, 8.897, 16.901], [6.588, 2.422, 11.046], [0.739, 2.905, 13.906], [3.29, 1.131, 15.7], [7.237, 4.45, 14.744], [10.5, 1.121, 15.749], [10.406, 4.826, 12.963], [9.502, 2.898, 17.504]]}, "run_times": ["melt and quench of 2 cells with the learned potential PET-MAD, 64 runs (166 atoms): 2,068 to 4,930 s each on 4 vCPUs (AMD EPYC, Intel Xeon).", "r²SCAN relaxation in VASP, 128 runs (166 atoms): 1,004 to 11,550 s each on 16 vCPUs (AMD EPYC, Intel Xeon).", "HSE06 single point in VASP, 4 runs (166 atoms): 1,607 to 2,056 s each on 16 vCPUs (AMD EPYC, Intel Xeon)."]}